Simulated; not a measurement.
{"fragment": "WOF2", "formula": "WOF2", "face": "tetragonal WSi₂(112)", "about": "Part of a network of reactions for the thermal atomic layer deposition of WSi2 on itself. The slab was cut from the crystal at rev-vdW-DF2's lattice (a = 3.226, c = 7.858 Å), and is 8.4 Å thick, with its lowest 57% of atoms held and Si outermost. In rev-vdW-DF2 it had the lowest surface energy of 19 endings of 9 low-index faces that aren't polar, each in its smallest cell, at chemical potentials midway between those of the film's equilibria with its two neighbouring solids. In rev-vdW-DF2's tests of this slab with Cl, CO and an adatom, a finer k-mesh than the energies' moved an energy of adsorption by up to 0.005 eV (0.3%), a wider cell (where the site was the same) by 0.04 eV (2.4%), and more held layers by 0.09 eV (5.5%), where the percentages are of those energies' mean size. Its outer atoms shift off their symmetric places, in patterns that lie within 0.02 eV a cell of one another. The film is taken to be this form of the crystal, though it may grow in another, or be amorphous.", "method": "Plane-wave PAW DFT. rev-vdW-DF2 made the structures and vibrations, from starts that learned potentials proposed, and r²SCAN+rVV10, optB88-vdW and RPBE are single points on those structures. optB88-vdW is close kin to rev-vdW-DF2, so their agreement shows little, and RPBE has no dispersion, so it binds large fragments too weakly. A star marks what is adsorbed. Each fragment is alone in its cell on a clean face, where a film that grows is crowded and rough. Energies are electronic, with no zero-point energy unless they say so. The slab is W24Si60, with its lowest 48 atoms held, in a cell of 1.24 nm² by 25 Å, with a dipole correction. Its k-mesh is 2×2 shifted for structures and 3×3 for energies, which are extrapolated from a Gaussian smearing of 0.2 eV. Each energy had a search for lower electronic states. rev-vdW-DF2's also tested for a magnet, and the other methods have spin only where it found one. Free molecules and solids were relaxed in rev-vdW-DF2 too, in cells and meshes of their own, and each method has one cutoff for them and the slab. Atoms count as bonded within 1.22 times the sum of their covalent radii plus 0.1 Å, and hollows of different stacking aren't told apart. Wavenumbers are with the slab held still, so by the reduced mass the stretch of a bond to one of its atoms is too low, by up to about half where that atom is much the lighter.", "search": "The learned potential PET-MAD relaxed 112 starts, which were made by docking it at random sites. It then tried 64 changes to the lowest. Another learned potential relaxed 144 more starts. DFT relaxed 5 of the proposed structures.", "known_errors": ["Against 9 binding energies of H, O and small molecules on Ru, Rh and Ir, derived from measurements, the mean absolute error was 0.33 eV (29% of the mean size) in rev-vdW-DF2, 0.49 (43%) in r²SCAN+rVV10, 0.33 (29%) in optB88-vdW and 0.29 (25%) in RPBE. In rev-vdW-DF2, all of them were too strong. RPBE's error is mostly that of NH₃ and two alkanes, which it binds too weakly or not at all. In rev-vdW-DF2, 7 differences between them of over 0.2 eV (0.61 on average) were 25% off, and 100% had the right sign. So rev-vdW-DF2 missed our pass mark (0.2 eV and 25%, with differences under 50% off and 85% right in sign). Trends between faces are barely tested. No measured case had a halogen, a precursor or a large ligand, or was on Mo or a compound.", "In all 26 whole reactions that were checked against tabulated enthalpies (of metal halides, carbonyls and RuO₄), all four methods put the way from the gaseous precursor to the film too far uphill, by a mean 1.6 to 1.9 eV a molecule (47% to 57% of the mean size). Their spread doesn't show this error, and how it's shared among the steps is unknown.", "A random 75 early fragments were searched again, about three times as hard and from another seed. In rev-vdW-DF2 that found a state over 0.1 eV lower (3% of a mean formation energy) in 6 of them, by at most 0.8 eV. The larger ones among them had had about 50 to 65 starts on PET-MAD, where later ones have 112."], "first_starts_that_became_something_else_on_PET-MAD": {"WOF* + F*": 14, "WO* + 2 F*": 3, "WF2* + O*": 2}, "adsorption_energy_eV": {"reaction": "WOF2(g) → WOF2*", "rev-vdW-DF2": -3.46, "r²SCAN+rVV10": -3.89, "optB88-vdW": -3.4, "RPBE": -2.39, "range": "1.50 eV, 46% of their mean size (0.49 eV without RPBE)", "signs": "agree"}, "formation_energy_eV": {"reaction": "W(solid) + 2 HF(g) + H2O(g) → WOF2* + 2 H2(g)", "rev-vdW-DF2": -1.99, "r²SCAN+rVV10": -2.25, "optB88-vdW": -2.27, "RPBE": -1.24, "range": "1.03 eV, 53% of their mean size (0.28 eV without RPBE)", "signs": "agree"}, "desorption": {"about": "Whole, by detailed balance with an ideal gas, assuming that every collision sticks with no barrier, on 15 sites a nm². It may react sooner. The adsorbate's atoms vibrate harmonically on a rigid slab, with imaginary modes and those under 50 cm⁻¹ raised to that, which understates the entropy of what is loosely bound.", "°C": [200, 300, 400], "rev-vdW-DF2_zero_point_change_on_adsorbing_eV": 0.03, "free_energy_of_adsorption_at_10_Pa_eV": {"rev-vdW-DF2": [-2.04, -1.75, -1.47], "r²SCAN+rVV10": [-2.46, -2.17, -1.89], "optB88-vdW": [-1.97, -1.68, -1.4], "RPBE": [-0.96, -0.67, -0.39]}, "log10_rate_constant_per_s": {"rev-vdW-DF2": [-18.0, -11.7, -7.3], "r²SCAN+rVV10": [-22.5, -15.4, -10.5], "optB88-vdW": [-17.3, -11.1, -6.8], "RPBE": [-6.5, -2.2, 0.7], "range": [16.0, 13.2, 11.2], "range_without_RPBE": [5.2, 4.3, 3.7]}}, "in_rev-vdW-DF2": {"bonded": "W to 4 Si and 2 W; O to 1 Si and 1 W", "bonds_to_the_slab_Å": {"W1–Si(s)": [2.52, 2.54, 2.65, 2.71], "W1–W(s)": [3.25, 3.29], "O4–Si(s)": [1.67], "O4–W(s)": [2.29]}, "own_bonds_Å": {"W1–F2": 1.92, "W1–F3": 1.92, "W1–O4": 2.09}, "bader_charge_e": -1.13, "bader_charges_e": {"W1": 1.51, "F2": -0.64, "F3": -0.63, "O4": -1.38}, "work_function_eV": {"clean": 4.63, "with_it": 5.28}, "d_band_centre_of_the_bonded_atoms_when_clean_eV": -0.31, "largest_move_of_a_slab_atom_Å": 0.36, "wavenumbers_cm-1": "76 103 107 128 151 187 281 343 381 537 584 628", "poses_and_their_eV_above_it_on_the_structures_mesh": [["W to 5 Si and 1 W; O to 1 Si", -0.01], ["W to 4 Si and 2 W; O to 1 Si and 1 W", 0.0], ["W to 3 Si and 1 W; F to 1 Si", 0.1], ["W to 5 Si and 2 W; O to 1 Si and 1 W", 0.43]], "structure_Å": "W1 0.00 0.00 0.87; F2 -0.19 1.49 2.07; F3 -0.34 -0.95 2.51; O4 1.46 -1.49 0.79; Si(s) -0.02 -0.10 -1.77; W(s) -0.77 2.34 -1.24; W(s) 2.43 -0.83 -1.17; Si(s) 1.60 1.53 -0.35; Si(s) -1.60 -1.74 -0.45; Si(s) -2.29 0.70 0.02; Si(s) 1.17 -2.87 -0.11"}, "doubts": ["Some of these results are doubtful; see the notes after them."], "notes_on_the_results": {"doubts": ["In DFT 1 of its 5 starts didn't stay whole, and the lowest of those became WOF* + F*, so this minimum may be a high and short-lived one, whose energy is no guide to how strongly the face binds it."]}, "run_times": ["a search for a fragment's poses with the learned potential PET-MAD (88 atoms): 706 s on 16 vCPUs (AMD EPYC).", "relaxations with a learned potential, and not DFT (88 atoms): 16 s on one shared H100.", "rev-vdW-DF2 relaxation of a slab, 6 runs (84 to 88 atoms): 26 to 256 s each on 16 vCPUs (AMD EPYC).", "rev-vdW-DF2 single point on a slab, with a search for lower electronic states, 4 runs (84 to 88 atoms): 16 to 347 s each on 16 vCPUs (AMD EPYC).", "r²SCAN+rVV10 single point on a slab, with a search for lower electronic states, 2 runs (84 to 88 atoms): 82 to 155 s each on 16 vCPUs (AMD EPYC).", "optB88-vdW single point on a slab, with a search for lower electronic states, 2 runs (84 to 88 atoms): 29 to 49 s each on 16 vCPUs (AMD EPYC).", "RPBE single point on a slab, with a search for lower electronic states, 2 runs (84 to 88 atoms): 19 to 49 s each on 16 vCPUs (AMD EPYC).", "rev-vdW-DF2 force constants of an adsorbate by finite differences in the DFT code (88 atoms): 327 s on 16 vCPUs (AMD EPYC)."]}